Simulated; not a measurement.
{"formula": "RbCu4P2", "space_group": "R-3m", "property": "relaxed structure and formation energy", "method": {"name": "r²SCAN", "program": "dft", "known_error": "On compounds other than oxides and halides in our tests, it missed measured formation enthalpies by 0.06 eV per atom and volumes by 1.6% on average. Its competing phases and elements may have used any of our builds. Put on one zero, their energies agreed within 0.13 meV per atom in nine of ten, but about one magnetic run in fifty ended in another state."}, "notes": ["A learned potential took the relaxation's first steps, and DFT finished it. No distortion of lower symmetry was looked for, except any that an order of spins or orbitals brings, so the crystal may be unstable against one.", "The hull is built from a list of measured and predicted phases of these elements, in the same method. Most of those were relaxed by a learned potential and then loosely by DFT, which in a few left the potential's cell as it was.", "In our tests the cohesive energies of 22 transition metals missed by 0.4 eV per atom on average, and a compound carries its elements' errors in proportion.", "The states at the Fermi level are averaged over about 0.1 eV.", "A label such as Cu1 counts that element's sites, in the structure's order.", "The formation energy is relative to bcc Rb, fcc Cu and black P (measured enthalpies usually start from red P or else from white P, which lies higher).", "Our list of phases has no other structure of this formula, so none was compared."], "structure": {"cell": {"a": 3.964, "c": 26.593}, "sites": [["Rb", "3a", 0, 0, 0], ["Cu", "6c", 0, 0, 0.1452], ["Cu", "6c", 0, 0, 0.4404], ["P", "6c", 0, 0, 0.2349]], "relaxed_in": "r²SCAN", "before_relaxation": {"source": "a calculated one from the Alexandria database", "space_group": "R-3m", "cell": {"a": 4.008, "c": 26.716}, "sites": [["Rb", "3a", 0, 0, 0], ["Cu", "6c", 0, 0, 0.1457], ["Cu", "6c", 0, 0, 0.4405], ["P", "6c", 0, 0, 0.2354]]}}, "values": {"formation_energy_eV_per_atom": -0.246, "energy_above_hull_meV_per_atom": 3, "cohesive_energy_eV_per_atom": 3.55, "band_gap_eV": 0.0, "states_at_fermi_level_per_eV_per_atom": 0.23, "unenhanced_sommerfeld_coefficient_mJ_per_K2_per_mol_of_atoms": 0.54, "density_g_per_cm3": 5.53, "volume_Å3_per_atom": 17.23, "magnetic_order": "none", "dimensions_of_bonding": 3, "is_polar": false, "nearest_neighbours_Å": {"Cu–P": 2.3, "Rb–P": 3.48}, "neighbours": {"Rb": "6 P at 3.48 Å", "Cu1": "4 P (1 at 2.38 and 3 at 2.60 Å) and 6 Cu (3 at 2.50 and 3 at 2.56 Å) [CuP₄ tetrahedron, angles 99 to 119°]", "Cu2": "3 P at 2.30 Å and 3 Cu at 2.50 Å", "P": "7 Cu (3 at 2.30, 1 at 2.38 and 3 at 2.60 Å) and 3 Rb at 3.48 Å"}, "shortest_distances_of_other_pairs_Å": {"Rb–Cu": 3.65, "Rb–Rb": 3.96}, "lowest_mixture_of_other_formulas": [{"formula": "RbCu8P4", "space_group": "I4/m", "share_of_atoms": 0.619, "formation_energy_eV_per_atom": -0.211, "structure_is_by_analogy": true}, {"formula": "RbCu2P", "space_group": "P2/m", "share_of_atoms": 0.381, "formation_energy_eV_per_atom": -0.31, "structure_is_from": "our own calculations"}], "energy_above_that_mixture_meV_per_atom": 3}, "notes_on_the_results": {"notes": ["Through its 4 P, Cu1 shares edges with 6 Cu, and corners with 12 Cu (Cu–P–Cu 84 to 146°). Through its 3 P, Cu2 shares edges with 3 Cu, and corners with 12 Cu (Cu–P–Cu 84 to 146°). That count leaves out Rb.", "The relaxed crystal is itself among the listed phases, one from Alexandria.", "No lower state came from starting with parallel spins."]}, "run_times": {"relaxation_and_ground_state": ["The learned potential PET-MAD, first guess at the structure, which DFT may not use (7 atoms): 15 s on 4 vCPUs (AMD EPYC).", "r²SCAN single point, 5 runs (7 atoms): from 5 s (338 k-points, light settings) to 21 s (800 k-points) on 4 vCPUs (Intel Xeon), summing to 58 s.", "r²SCAN relaxation (7 atoms, 392 k-points, 6 steps): 18 s on 4 vCPUs (Intel Xeon).", "r²SCAN single point with band energies (7 atoms, 432 k-points, bands at 276 k-points): 7 s on 16 vCPUs (Intel Xeon).", "Together these used 7.9 vCPU-minutes."]}}